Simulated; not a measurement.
{"formula": "Ta2Co3Ni3", "space_group": "Pmmm", "property": "magnetic moments under pressure", "method": {"name": "r²SCAN, from cells of slightly less and more volume with the shape and atoms relaxed, at 0 K", "program": "dft", "known_error": "In our tests of r²SCAN on three strongly magnetic metals, the net moment's fall with pressure was within 12% of the measured one in two of them, but three times too small in YFe₂, and in 29 crystals whose d ln m/d ln V was 1 or more, another meta-GGA found no magnetic order in half, and typically differed by a factor of two in the rest."}, "notes": ["The values leave out spin–orbit coupling.", "The remaining notes are on the crystal's structure and ground state.", "r²SCAN puts the magnetic metals Cr, Fe and Co too low in energy beside many of their compounds, so one that has been made can seem unstable, most of all where that element is among its competing phases."], "caution": "The crystal's structure or ground state is in some doubt; see the notes after the results.", "structure": {"cell": {"a": 3.624, "b": 3.688, "c": 7.086}, "sites": [["Ta", "2q", 0, 0, 0.2464], ["Co", "1b", 0.5, 0, 0], ["Co", "1d", 0.5, 0, 0.5], ["Co", "1e", 0, 0.5, 0], ["Ni", "1g", 0, 0.5, 0.5], ["Ni", "2t", 0.5, 0.5, 0.2497]], "relaxed_in": "r²SCAN", "starting_structure": "a calculated one from the Alexandria database"}, "values": {"log_moment_slope_with_log_volume": 3.06, "hydrostatic_bulk_modulus_GPa": 251}, "ground_state": {"method": "r²SCAN", "program": "dft", "energy_above_hull_meV_per_atom": 35, "magnetic_order": "ferromagnetic"}, "notes_on_the_results": {"notes": ["With 2% less and more volume (steps of 0.02 in ln V), and the shape and atoms relaxed, in the same magnetic order, the pressure changes by +5.24 and −4.78 GPa, which is a bulk modulus of 251 GPa. Each 1% of volume changes a by 0.32%, b by 0.34% and c by 0.34%.", "The integral of the spin density's size, which is 0.26 μB per atom, changes by −5.93% when squeezed and by +6.30% when stretched, so d ln m/d ln V is 3.06. The net moment changes by −0.012 and +0.009 μB per formula unit.", "The remaining notes are on the crystal's structure and ground state.", "DFT often gives a metal weak moments that the real one lacks, so this one's may not be real."]}, "run_times": {"this_property": ["r²SCAN relaxation in a fixed cell, 6 runs (8 atoms, 900 k-points, spin-polarised): from 20 s (2 steps) to 30 s (3 steps) on 16 vCPUs (AMD EPYC), summing to 2.5 min."]}}